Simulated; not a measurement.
{"formula": "WCoP2", "space_group": "P6_3/mmc", "property": "Bader charges", "method": {"name": "r²SCAN, with Bader's analysis of the density", "program": "our DFT code", "known_error": "In our tests on over 100 crystals, our DFT code's and VASP's mean charges of an element differed by 0.01 e in the median, and by about 0.3 e at most, in perchlorates, where our DFT code's match a calculation with all the electrons."}, "notes": ["A Bader charge is not an oxidation state: in a salt it's usually smaller, and in an alloy it also counts how the atoms share the space.", "Our own script averages the atoms' charges, and gives any maximum of the density on a bond between two like atoms of a non-metal or metalloid to those atoms.", "Electrons between the atoms, as in an electride, count as an atom's unless the density has a maximum there.", "The values leave out spin–orbit coupling."], "values": {"mean_charges_e": {"W": 0.99, "Co": 0.21, "P": -0.6}, "mean_basin_volumes_Å3": {"W": 14.0, "Co": 9.5, "P": 14.4}}, "structure": {"cell": {"a": 3.29, "c": 11.154}, "sites": [["W", "2b", 0, 0, 0.25], ["Co", "2a", 0, 0, 0], ["P", "4f", "1/3", "2/3", 0.1086]], "relaxed_in": "r²SCAN", "starting_structure": "a calculated one from the Open Quantum Materials Database"}, "ground_state": {"method": "r²SCAN", "program": "our DFT code", "energy_above_hull_meV_per_atom": 0, "magnetic_order": "none"}, "run_times": {"this_property": ["Our DFT code, r²SCAN single point with Bader charges (8 atoms, 1,125 k-points): 17 s on 4 vCPUs (AMD EPYC)."]}}